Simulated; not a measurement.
{"material": "amorphous Hf₀.₇Tm₀.₃O₁.₈₅ on InGaAs₂", "family": "amorphous insulators on silicon, germanium and other cubic channels", "design": {"channel": "InGaAs2", "host": "Hf", "guest": "Tm", "share": 0.3, "nitrogen": 0}, "what": "one cell of amorphous Hf₀.₇Tm₀.₃O₁.₈₅", "formula": "Hf24Tm10O63", "method": "Quenched from the melt with the learned potential PET-MAD, which also gave the vibrations, and relaxed with its cell in r²SCAN (our DFT code). The gap with vibrations is from one snapshot, so its difference from the gap at rest is noisy. A gap is at Γ. It passes over one filled level for every 20 anions, and up to as many empty ones that are spread over fewer than ten atoms. The optical permittivity is from r²SCAN in VASP.", "check_against_measurements": {"summary": "This method failed its check, against internal photoemission from one group on 12 channels and photoemission from seven groups on silicon. Between channels, a change in the insulator's conduction edge over the channel's valence edge was 0.68 eV off (root mean square), where 0.5 was allowed and predicting no change gives 0.70. A change of insulator was 0.69 eV off for electrons, against 0.64, and 0.87 for holes, against 0.92. Without silica, both were about twice as far off as predicting no change. Against internal photoemission, the conduction edges of insulators other than silica lay 0.5 eV too low on silicon, on average, and 0.5 eV too high on germanium. Barriers for holes were 0.7 eV too high on average, and Al₂O₃'s and HfO₂'s on silicon 0.9 to 2.3 eV too high. Nine of the alloy channels weren't compared, SiGe among them. The channel's gap, which the barrier for electrons subtracts, is unchecked, as are the density, the permittivity and the bonds.", "properties": {}}, "known_limit": "Where our DFT code holds a lanthanide's 4f shell in the core, it uses pslibrary's PAW files with an added f projector. That projector was set by agreement with VASP, so a repeat in VASP isn't wholly independent.", "caveats": ["The learned potential treated Tm as Lu. DFT has Tm with its 4f shell in the core, so the edges leave out any 4f levels.", "By our own rule, a cell is partly crystallised if its cations' strongest Bragg peak is over half a perfect crystal's. Glassy ones have 0.15 to 0.4 of it, and some lie between.", "The hybrid's gaps of these glasses can miss those of real films by about 2 eV either way. Silica's is 9.9 eV against a measured 8.9 (Afanas'ev and Stesmans, 2000)."], "quench_ps": 14.4, "partly_crystallised": true, "density_g_cm3": 9.241, "optical_permittivity_zz": 4.162, "gap_ev": {"r2scan": 4.532, "hse06": 5.591, "dielectric_dependent_pbe0": 6.251, "dielectric_dependent_pbe0_with_vibrations": 6.016}, "cations": {"Hf": {"anions_around": 6.417, "median_bond_angstrom": 2.104}, "Tm": {"anions_around": 6.7, "median_bond_angstrom": 2.29}}, "largest_force_left_ev_angstrom": 0.017, "structure_from_learned_potential": {"lattice_angstrom": [[10.783, 0.0, 0.0], [0.0, 10.783, 0.0], [0.0, 0.0, 10.783]], "sites_fractional": [["O", 0.409, 0.4117, 0.1438], ["O", 0.2805, 0.6001, 0.8256], ["O", 0.7618, 0.0371, 0.795], ["O", 0.0342, 0.408, 0.1269], ["Hf", 0.1447, 0.7081, 0.6961], ["O", 0.5397, 0.6711, 0.5538], ["O", 0.1749, 0.2117, 0.2674], ["Hf", 0.5764, 0.3559, 0.2206], ["Hf", 0.6942, 0.9084, 0.1668], ["O", 0.1104, 0.6596, 0.3494], ["O", 0.6315, 0.9008, 0.5655], ["Hf", 0.5913, 0.0384, 0.7209], ["O", 0.6026, 0.26, 0.0653], ["O", 0.9453, 0.1674, 0.3416], ["O", 0.89, 0.2236, 0.096], ["Hf", 0.323, 0.5145, 0.9935], ["O", 0.1027, 0.1132, 0.013], ["O", 0.3305, 0.8562, 0.4865], ["Hf", 0.3168, 0.1016, 0.3178], ["Tm", 0.1798, 0.9562, 0.9169], ["O", 0.9154, 0.2402, 0.5747], ["O", 0.2848, 0.1881, 0.4965], ["Tm", 0.7442, 0.5568, 0.4448], ["O", 0.0967, 0.3987, 0.834], ["Tm", 0.9229, 0.4074, 0.7119], ["Hf", 0.0484, 0.2843, 0.9756], ["Tm", 0.7431, 0.1492, 0.9669], ["O", 0.8663, 0.0107, 0.5513], ["Hf", 0.4672, 0.2159, 0.5213], ["O", 0.596, 0.0106, 0.0477], ["O", 0.1132, 0.1034, 0.6547], ["O", 0.0551, 0.3777, 0.3666], ["O", 0.5724, 0.51, 0.3463], ["Hf", 0.7844, 0.1472, 0.4485], ["Hf", 0.1615, 0.8392, 0.3727], ["Tm", 0.839, 0.855, 0.4388], ["Tm", 0.2644, 0.4215, 0.722], ["O", 0.4151, 0.0777, 0.6571], ["Hf", 0.2547, 0.9907, 0.602], ["O", 0.6539, 0.5099, 0.1197], ["O", 0.2415, 0.3229, 0.0234], ["Tm", 0.4175, 0.747, 0.8544], ["Hf", 0.9298, 0.0848, 0.7147], ["Hf", 0.7256, 0.5971, 0.9581], ["Hf", 0.5075, 0.8506, 0.4244], ["O", 0.264, 0.8611, 0.7448], ["O", 0.3591, 0.0721, 0.9295], ["O", 0.3239, 0.841, 0.9933], ["O", 0.2679, 0.5849, 0.5833], ["O", 0.2034, 0.5609, 0.1237], ["O", 0.4119, 0.3878, 0.8653], ["O", 0.9877, 0.8739, 0.3052], ["O", 0.4514, 0.6382, 0.0331], ["O", 0.3947, 0.1406, 0.1523], ["O", 0.5536, 0.8679, 0.7861], ["Hf", 0.414, 0.9641, 0.0903], ["Hf", 0.1206, 0.5173, 0.4731], ["O", 0.4516, 0.3919, 0.5986], ["O", 0.0558, 0.7229, 0.8475], ["Tm", 0.0161, 0.6155, 0.1728], ["O", 0.2826, 0.462, 0.373], ["O", 0.5123, 0.8668, 0.2238], ["O", 0.9985, 0.9545, 0.8229], ["O", 0.8378, 0.9683, 0.0585], ["O", 0.7744, 0.4444, 0.8623], ["O", 0.158, 0.0253, 0.4268], ["O", 0.8904, 0.6503, 0.0305], ["O", 0.5835, 0.6066, 0.8056], ["O", 0.6835, 0.7524, 0.3277], ["O", 0.0229, 0.5735, 0.6231], ["O", 0.473, 0.0387, 0.4105], ["O", 0.1358, 0.3587, 0.5853], ["O", 0.103, 0.8271, 0.557], ["O", 0.0611, 0.865, 0.0594], ["O", 0.7433, 0.4452, 0.6081], ["O", 0.7334, 0.2975, 0.3259], ["Hf", 0.9262, 0.8185, 0.9346], ["Hf", 0.0897, 0.2094, 0.4765], ["O", 0.4656, 0.2708, 0.3473], ["O", 0.2698, 0.939, 0.2336], ["O", 0.7452, 0.0048, 0.3261], ["Hf", 0.6653, 0.7431, 0.6844], ["O", 0.8009, 0.7068, 0.5603], ["Hf", 0.9069, 0.336, 0.2516], ["Hf", 0.2214, 0.3837, 0.2119], ["Tm", 0.9992, 0.0301, 0.1647], ["Hf", 0.4304, 0.2338, 0.9799], ["O", 0.9163, 0.2288, 0.8395], ["O", 0.6668, 0.7493, 0.074], ["O", 0.6429, 0.1696, 0.5764], ["O", 0.5762, 0.2002, 0.8333], ["Hf", 0.5525, 0.6563, 0.1988], ["O", 0.4185, 0.6883, 0.3367], ["O", 0.8767, 0.5221, 0.2974], ["Tm", 0.6066, 0.4075, 0.7498], ["Hf", 0.4229, 0.5513, 0.4646], ["O", 0.7828, 0.7399, 0.8333]]}, "structure_after_r2scan": {"lattice_angstrom": [[10.891, -0.06, 0.085], [-0.06, 10.778, 0.086], [0.085, 0.086, 10.689]], "sites_fractional": [["O", 0.4102, 0.4159, 0.1478], ["O", 0.2796, 0.5986, 0.8269], ["O", 0.7609, 0.0388, 0.7945], ["O", 0.0423, 0.4054, 0.1217], ["Hf", 0.144, 0.7056, 0.7026], ["O", 0.5268, 0.6785, 0.5583], ["O", 0.1849, 0.2198, 0.2825], ["Hf", 0.5764, 0.3561, 0.2199], ["Hf", 0.6877, 0.9126, 0.1632], ["O", 0.1143, 0.6632, 0.3466], ["O", 0.6372, 0.8995, 0.56], ["Hf", 0.5952, 0.0358, 0.7171], ["O", 0.6001, 0.2623, 0.0639], ["O", 0.9503, 0.1755, 0.3381], ["O", 0.8874, 0.228, 0.0954], ["Hf", 0.3325, 0.513, 0.9943], ["O", 0.0976, 0.1036, 0.0244], ["O", 0.3283, 0.861, 0.4869], ["Hf", 0.32, 0.1005, 0.3202], ["Tm", 0.1701, 0.9407, 0.9279], ["O", 0.9169, 0.2417, 0.574], ["O", 0.2895, 0.1803, 0.5042], ["Tm", 0.7472, 0.5497, 0.4366], ["O", 0.0977, 0.3892, 0.8315], ["Tm", 0.9205, 0.4022, 0.7136], ["Hf", 0.0525, 0.2776, 0.9787], ["Tm", 0.743, 0.1566, 0.9629], ["O", 0.8657, 0.0128, 0.55], ["Hf", 0.4694, 0.2141, 0.5226], ["O", 0.5908, 0.0136, 0.0435], ["O", 0.1112, 0.1019, 0.6553], ["O", 0.0539, 0.3854, 0.3653], ["O", 0.5721, 0.5108, 0.3478], ["Hf", 0.7904, 0.1522, 0.4462], ["Hf", 0.1588, 0.843, 0.3783], ["Tm", 0.8294, 0.8568, 0.439], ["Tm", 0.2644, 0.4202, 0.7222], ["O", 0.4203, 0.0709, 0.6585], ["Hf", 0.2552, 0.9926, 0.6059], ["O", 0.6534, 0.5109, 0.1204], ["O", 0.2455, 0.3197, 0.0264], ["Tm", 0.4144, 0.7498, 0.851], ["Hf", 0.9304, 0.0837, 0.7149], ["Hf", 0.7243, 0.5922, 0.956], ["Hf", 0.5048, 0.8487, 0.4255], ["O", 0.2636, 0.8605, 0.7502], ["O", 0.3505, 0.0692, 0.9305], ["O", 0.3215, 0.8344, 0.998], ["O", 0.2677, 0.585, 0.5843], ["O", 0.2075, 0.5648, 0.117], ["O", 0.413, 0.3856, 0.8634], ["O", 0.9868, 0.8769, 0.3151], ["O", 0.4594, 0.6399, 0.029], ["O", 0.3957, 0.1397, 0.1519], ["O", 0.5578, 0.8647, 0.7844], ["Hf", 0.409, 0.9622, 0.0906], ["Hf", 0.1226, 0.5208, 0.4726], ["O", 0.4525, 0.3902, 0.5974], ["O", 0.0569, 0.7357, 0.8543], ["Tm", 0.0286, 0.6421, 0.1586], ["O", 0.2828, 0.4667, 0.373], ["O", 0.5098, 0.8654, 0.2208], ["O", 0.9937, 0.9574, 0.8317], ["O", 0.8334, 0.9696, 0.0524], ["O", 0.7696, 0.4371, 0.8629], ["O", 0.1577, 0.0274, 0.4288], ["O", 0.8887, 0.6401, 0.0218], ["O", 0.5845, 0.6014, 0.8032], ["O", 0.6793, 0.7573, 0.3268], ["O", 0.0263, 0.5693, 0.6301], ["O", 0.4763, 0.0372, 0.4075], ["O", 0.1431, 0.3582, 0.5808], ["O", 0.1048, 0.8259, 0.5638], ["O", 0.0441, 0.8441, 0.0736], ["O", 0.7443, 0.4404, 0.6055], ["O", 0.7365, 0.3069, 0.3264], ["Hf", 0.9111, 0.8191, 0.9358], ["Hf", 0.0945, 0.212, 0.4749], ["O", 0.4659, 0.269, 0.3477], ["O", 0.2697, 0.939, 0.2345], ["O", 0.7575, 0.0125, 0.3142], ["Hf", 0.6629, 0.7382, 0.6807], ["O", 0.7961, 0.6995, 0.5553], ["Hf", 0.9103, 0.3481, 0.2472], ["Hf", 0.2202, 0.3887, 0.213], ["Tm", 0.9798, 0.0311, 0.1743], ["Hf", 0.4299, 0.2279, 0.9775], ["O", 0.9172, 0.2258, 0.8407], ["O", 0.6758, 0.7517, 0.0733], ["O", 0.6443, 0.168, 0.5712], ["O", 0.5758, 0.199, 0.8299], ["Hf", 0.5538, 0.658, 0.1983], ["O", 0.4205, 0.6879, 0.3369], ["O", 0.8818, 0.5321, 0.2884], ["Tm", 0.6049, 0.4032, 0.7482], ["Hf", 0.4222, 0.5501, 0.4666], ["O", 0.7824, 0.7378, 0.8271]]}, "run_times": ["r²SCAN and HSE06 on the channel's crystal in our DFT code (8 atoms): 279 s on 16 vCPUs (AMD EPYC).", "melt, quench and vibrations of the glass with PET-MAD, 6 runs (97 atoms): 1,733 to 1,949 s each on 4 vCPUs (AMD EPYC).", "r²SCAN relaxation of the glass in our DFT code, 6 runs (97 atoms): 218 to 363 s each on 16 vCPUs (Intel Xeon).", "levels of the glass in our DFT code, once with HSE06 and twice with dielectric-dependent PBE0, 6 runs (97 atoms): 447 to 944 s each on 16 vCPUs (AMD EPYC, Intel Xeon).", "melt and quench of the insulator on the channel with PET-MAD, 10 runs (234 atoms): 416 to 1,401 s each on 16 vCPUs (AMD EPYC, Intel Xeon).", "r²SCAN relaxation of the stack in our DFT code, 10 runs (234 atoms): 412 to 1,398 s each on 16 vCPUs (Intel Xeon)."]}